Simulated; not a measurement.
{"formula": "Lu2Ge2O7", "space_group": "P4_12_12", "property": "surface energy and band edges", "of": {"face": "(1 0 1)", "termination": "O, with O at 0.25 Å and O at 0.61 Å beneath it as cut"}, "method": {"name": "r²SCAN on a slab", "program": "dft"}, "notes": ["The cut isn't flat, but goes round some atoms.", "The cut breaks 6.4 Lu–O (2.18 to 2.25 Å) and 4.3 Ge–O (1.74 to 1.76 Å) bonds per nm², for the two new faces together.", "The slab is bare and stoichiometric. A learned potential (PET-OMat) chose its cut and starting positions, from which r²SCAN relaxed it, with its middle held.", "The remaining notes are on the crystal's structure and ground state.", "A real form can lie above another if it is made at high pressure or temperature. DFT can also misrank two forms, as r²SCAN puts rutile above anatase, and hcp Co above bcc.", "The gap in r²SCAN is typically 20 to 30% too narrow, by our tests."], "caution": "Some of these results are doubtful; see the notes after them.", "structure": {"cell": {"a": 6.726, "c": 12.235}, "sites": [["Lu", "8b", 0.1271, 0.3559, 0.1143], ["Ge", "8b", 0.101, 0.1496, 0.6322], ["O", "4a", 0.8045, 0.8045, 0], ["O", "8b", 0.0362, 0.0783, 0.871], ["O", "8b", 0.0646, 0.6624, 0.1793], ["O", "8b", 0.1429, 0.3216, 0.2938]], "relaxed_in": "r²SCAN", "starting_structure": "a calculated one from the Materials Project", "slab": {"atoms": 132, "thickness_A": 17.7, "surface_cell": {"a": 6.73, "b": 13.96, "gamma": 90.0}}}, "values": {"surface_energy_J_per_m2": null, "ionisation_energy_eV": null, "electron_affinity_eV": null}, "ground_state": {"method": "r²SCAN", "program": "dft", "energy_above_hull_meV_per_atom": 18, "magnetic_order": "none"}, "notes_on_the_results": {"notes": ["More than 3.5 Å below the face, neighbouring atoms move 0.5 Å against each other as the slab relaxes, so it may no longer be a piece of this crystal. So its figures are unreliable, and none is given as a value.", "The remaining notes are on the crystal's structure and ground state.", "The crystal lies 18 meV per atom above another structure of this formula, one built by analogy with a form of Ho₂Ge₂O₇, in space group Fd-3m."], "on_the_method": {"known_error": "None applies, since it gives no value."}}, "run_times": {"this_property": ["The learned potential PET-OMat, first guess at the structure, which DFT may not use (44 atoms): 13 s on 4 vCPUs (AMD EPYC).", "The learned potential PET-OMat, screening and relaxations of candidate slabs, 4 runs: from 3.5 min (at most 128 atoms, 1 face) to 17 min (at most 200 atoms, 9 faces) on 16 vCPUs (AMD EPYC), summing to 34 min.", "r²SCAN relaxation in a fixed cell, 8 runs (6 k-points, cell with vacuum): from 1.7 min (88 atoms, 6 steps) to 7.9 min (176 atoms, 7 steps) on 16 vCPUs (AMD EPYC), summing to 30 min.", "r²SCAN single point, 13 runs: from 23 s (88 atoms, 2 k-points, cell with vacuum) to 7.8 min (88 atoms, 270 k-points) on 16 vCPUs (AMD EPYC), summing to 29 min.", "r²SCAN single point, 2 runs (44 atoms): 61 s (30 k-points) and 62 s (24 k-points) on 4 vCPUs (AMD EPYC).", "r²SCAN single point (176 atoms, 45 k-points, cell with vacuum): 19 min on 32 vCPUs (AMD EPYC).", "r²SCAN single point with band energies, 4 runs (6 k-points, cell with vacuum): from 4.4 min (132 atoms, bands at 14 k-points) to 10 min (176 atoms, bands at 17 k-points) on 16 vCPUs (AMD EPYC), summing to 24 min.", "r²SCAN single point with band energies, 2 runs (44 atoms, bands at 1 k-point): 30 s (8 k-points) and 37 s (18 k-points) on 4 vCPUs (AMD EPYC).", "HSE06 single point (44 atoms, 8 k-points): 42 s on 16 vCPUs (AMD EPYC).", "HSE06 single point (88 atoms, 2 k-points, cell with vacuum): 95 min on 32 vCPUs (AMD EPYC).", "HSE06 single point (88 atoms, 2 k-points, cell with vacuum): 73 min on 16 vCPUs (AMD EPYC).", "Together these used 112 vCPU-hours.", "These runs were for 4 cuts of its faces together."]}}